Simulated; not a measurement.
{"title": "Cd dissolved in Mo₃Al", "series": ["Cd in intermetallic compounds, on a host atom's site", "Guests in Mo₃Al, on the Al site", "Guests in Mo₃Al, on the Mo site"], "method": "Plane-wave PAW DFT in our DFT code, in a neutral periodic cell of the ideal crystal, of fixed size, at 0 K, with no zero-point energy or spin–orbit coupling. The learned potential PET-MAD-S 1.6 proposed starting structures, and gives none of the values. r²SCAN relaxed them with quicker settings: a 2×2×2 k-mesh, a smearing of 0.2 eV, coarser grids, larger cores for a host's late metals, and plane waves that fade out around 390 eV. r²SCAN's energies are single points at those structures, on a 5×5×5 mesh (interpolated from a coarser one) with that cutoff at 450 eV and a search for lower electronic and magnetic states, and are extrapolated from a smearing of 0.1 eV to none. PBEsol, RPBE and optB86b-vdW gave single points on the coarse mesh, with spin only where r²SCAN has moments and with those structures stretched to each one's own lattice, and take r²SCAN's correction for the mesh.", "definitions": "A solution energy is that of putting one guest atom in the crystal, and is positive where that costs energy. The guest comes from hexagonal close-packed Cd. A removed host atom goes to a reservoir at either of two limits. Each is where the host meets that pure element (body-centred cubic Mo; face-centred cubic Al) or, if that comes first, where the other element's vacancies cost nothing. Each method has its own limits, which are named as in r²SCAN. These are outer bounds, which ignore antisites, the host's other compounds and any that the guest would form. A relaxation volume is by how much the defect would swell a free crystal, from the cell's pressure. The strain energy is roughly what that swelling would take off the solution energy, and hasn't been taken off. A route's highest saddle includes the making of any vacancy, and so is its activation energy in equilibrium, along its easiest direction. Routes and sites that aren't listed aren't compared, and may be lower.", "known_errors": "These solution energies haven't been checked against measurements. In compounds, activation energies were on average 51% off the measured ones, and 9 of 10 were too high. That misses our mark for the values. In tests, a final mesh 1.6 times as dense moved 9 solution energies by 0.03 eV on average (0.9% of their size, and 0.06 eV at most). Cells of twice the size moved 15 solution energies by 0.05 eV on average (1.4% of their size, and 0.19 eV at most). VASP in our DFT code's place moved 9 solution energies by 0.01 eV on average (0.3% of their size, and 0.03 eV at most).", "doubts": ["Some of these results are doubtful; see the notes after them."], "host": {"name": "Mo₃Al", "structure": "Cr₃Si type (A15)", "space_group": "Pm-3n (223)", "r²SCAN lattice constants, Å": [4.947, 4.947, 4.947], "r²SCAN bulk modulus, GPa": 235, "supercell": "128 sites, at least 13.99 Å from their images", "formation energy, eV per atom": {"r²SCAN": -0.26, "PBEsol": -0.24, "RPBE": -0.23, "optB86b-vdW": -0.23}, "r²SCAN mean Bader charges, e": {"Mo": -0.39, "Al": 1.18}, "r²SCAN chemical potentials, in eV from the pure elements'": {"Mo-rich": {"Mo": 0.0, "Al": -1.03}, "Al-rich": {"Mo": -0.34, "Al": 0.0}}}, "sites": {"on the Mo site": {"solution energy, eV": {"against pure Mo": {"r²SCAN": 2.66, "PBEsol": 2.58, "RPBE": 2.63, "optB86b-vdW": 2.57}, "Mo-rich": {"r²SCAN": 2.66, "PBEsol": 2.58, "RPBE": 2.63, "optB86b-vdW": 2.57}, "Al-rich": {"r²SCAN": 2.32, "PBEsol": 2.26, "RPBE": 2.33, "optB86b-vdW": 2.27}}, "agreement": "r²SCAN, PBEsol, RPBE and optB86b-vdW put its value against pure Mo from 2.57 to 2.66 eV, a spread of 3% of r²SCAN's value.", "in r²SCAN": {"guest's nearest atoms' distances, Å": {"Mo": [2.62, 2.62, 3.06, 3.06, 3.06, 3.06, 3.07, 3.07, 3.07, 3.07], "Al": [2.77, 2.77, 2.78, 2.78]}, "guest's Bader charge, e": -0.43, "guest's Bader volume, Å³": 17.3, "guest's moment, μB": 0.0, "relaxation volume, Å³": 5.7, "those distances in the perfect crystal, Å": {"Mo": [2.47, 2.47, 3.03, 3.03, 3.03, 3.03, 3.03, 3.03, 3.03, 3.03], "Al": [2.77, 2.77, 2.77, 2.77]}, "guest's distance from the site, Å": 0.0, "largest move of a host atom, Å": 0.14, "strain energy of the fixed cell, eV": 0.01, "atoms around the guest (x y z from it, Å)": "Mo 2.62 0.00 0.01; Mo -2.62 0.00 0.01; Al -1.25 0.00 -2.48; Al 1.25 2.48 0.00; Al 1.25 -2.48 0.00; Al -1.25 0.00 2.48; Mo 1.27 1.24 -2.49; Mo -1.27 2.50 -1.24; Mo 1.27 -1.24 -2.49; Mo -1.27 2.49 1.24; Mo -1.27 -2.50 -1.24; Mo -1.27 -2.50 1.24; Mo 1.27 -1.24 2.50; Mo 1.27 1.24 2.50"}}, "on the Al site": {"solution energy, eV": {"against pure Al": {"r²SCAN": 2.39, "PBEsol": 2.19, "RPBE": 2.4, "optB86b-vdW": 2.21}, "Mo-rich": {"r²SCAN": 1.37, "PBEsol": 1.24, "RPBE": 1.47, "optB86b-vdW": 1.3}, "Al-rich": {"r²SCAN": 2.39, "PBEsol": 2.19, "RPBE": 2.4, "optB86b-vdW": 2.21}}, "agreement": "r²SCAN, PBEsol, RPBE and optB86b-vdW put its value against pure Al from 2.19 to 2.40 eV, a spread of 9% of r²SCAN's value.", "in r²SCAN": {"guest's nearest atoms' distances, Å": {"Mo": [2.81, 2.81, 2.81, 2.81, 2.81, 2.81, 2.81, 2.81, 2.81, 2.81, 2.81, 2.81]}, "guest's Bader charge, e": -0.4, "guest's Bader volume, Å³": 15.7, "guest's moment, μB": 0.0, "relaxation volume, Å³": 4.6, "those distances in the perfect crystal, Å": {"Mo": [2.77, 2.77, 2.77, 2.77, 2.77, 2.77, 2.77, 2.77, 2.77, 2.77, 2.77, 2.77]}, "guest's distance from the site, Å": 0.0, "largest move of a host atom, Å": 0.04, "strain energy of the fixed cell, eV": 0.01, "atoms around the guest (x y z from it, Å)": "Mo 2.51 1.25 0.00; Mo 1.25 0.00 2.51; Mo 1.25 0.00 -2.51; Mo -2.52 -1.25 0.00; Mo 0.00 2.52 1.25; Mo -1.25 0.00 2.52; Mo 2.52 -1.25 0.00; Mo 0.00 -2.52 1.25; Mo 0.00 -2.52 -1.25; Mo 0.00 2.52 -1.25; Mo -1.25 0.00 -2.52; Mo -2.52 1.25 0.00"}}}, "compared": {"Mo-rich": {"lowest of these sites": {"r²SCAN": "Al site", "PBEsol": "Al site", "RPBE": "Al site", "optB86b-vdW": "Al site"}, "each route's highest saddle over the guest on its lowest site, eV": {"by Mo vacancies": {"r²SCAN": 7.08, "PBEsol": 7.08, "RPBE": 6.44, "optB86b-vdW": 6.75}}}, "Al-rich": {"lowest of these sites": {"r²SCAN": "Mo site", "PBEsol": "Al site", "RPBE": "Mo site", "optB86b-vdW": "Al site"}, "each route's highest saddle over the guest on its lowest site, eV": {"by Mo vacancies": {"r²SCAN": 5.44, "PBEsol": 5.49, "RPBE": 4.97, "optB86b-vdW": 5.23}}}}, "notes_on_the_results": {"doubts": ["The route by Mo vacancies has doubts, which its own record lists."]}, "run_times": ["r²SCAN relaxation of the perfect supercell, in our DFT code (128 atoms): 73 s on 16 vCPUs (AMD EPYC).", "r²SCAN single points at the full cutoff, on the fine mesh with a search for lower electronic states, and on the coarse mesh, in our DFT code, 3 runs (128 atoms): 38 to 40 s each on one H100.", "single points in PBEsol, RPBE, optB86b-vdW, in our DFT code, 3 runs (128 atoms): 12 to 13 s each on one H100.", "relaxations of a reference crystal or molecule in each functional, in our DFT code, 8 runs (1 to 8 atoms): 5 to 22 s each on 8 vCPUs (AMD EPYC, Intel Xeon 6975P-C, Intel Xeon Platinum 8488C).", "a search for single sites' forms with the learned potential PET-MAD-S 1.6, which only proposes structures, 2 runs (128 atoms): 74 to 75 s each on 4 vCPUs (AMD EPYC).", "r²SCAN relaxations of one site, in our DFT code, 2 runs (128 atoms): 131 to 166 s each on 8 vCPUs (AMD EPYC 9755)."]}